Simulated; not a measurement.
{"formula": "Sr2AgP", "space_group": "Cmcm", "property": "relaxed structure and formation energy", "method": {"name": "r²SCAN+rVV10", "program": "dft"}, "notes": ["A learned potential took the relaxation's first steps, and DFT finished it. No distortion of lower symmetry was looked for, except any that an order of spins or orbitals brings, so the crystal may be unstable against one.", "The hull is built from a list of measured and predicted phases of these elements, in the same method. Most of those were relaxed by a learned potential and then loosely by DFT, which in a few left the potential's cell as it was.", "In our tests the cohesive energies of 22 transition metals missed by 0.4 eV per atom on average, and a compound carries its elements' errors in proportion.", "A label such as Sr1 counts that element's sites, in the structure's order.", "The formation energy is relative to fcc Sr (ferromagnetic in r²SCAN+rVV10, unlike the real metal; the moments lower that metal by about 8 meV per Sr atom), fcc Ag and black P (measured enthalpies usually start from red P or else from white P, which lies higher).", "Our list of phases has no other structure of this formula, so none was compared."], "caution": "Some of these results are doubtful; see the notes after them.", "values": {"formation_energy_eV_per_atom": -0.742, "energy_above_hull_meV_per_atom": 150, "cohesive_energy_eV_per_atom": 3.39, "band_gap_eV": 0.0, "states_at_fermi_level_per_eV_per_atom": 0.15, "unenhanced_sommerfeld_coefficient_mJ_per_K2_per_mol_of_atoms": 0.36, "density_g_per_cm3": 4.09, "volume_Å3_per_atom": 31.88, "magnetic_order": "none", "dimensions_of_bonding": 3, "is_polar": false, "nearest_neighbours_Å": {"Sr–P": 2.95, "Ag–Ag": 3.23}, "neighbours": {"Sr1": "2 P at 2.95 Å (94° apart) and 6 Ag (2 at 3.27 and 4 at 3.74 Å)", "Sr2": "4 P (2 at 2.95 and 2 at 3.04 Å) and 1 Ag at 3.60 Å [SrP₄, with angles of 91, 98 and 156°]", "Ag": "2 Ag at 3.23 Å and 7 Sr (2 at 3.27, 1 at 3.60 and 4 at 3.74 Å)", "P": "6 Sr (4 at 2.95 and 2 at 3.04 Å) [PSr₆ octahedron, angles 82 to 98°]"}, "shortest_distances_of_other_pairs_Å": {"Sr–Sr": 3.92}, "lowest_mixture_of_other_formulas": [{"formula": "Sr3P2", "space_group": "I-42d", "share_of_atoms": 0.625, "formation_energy_eV_per_atom": -1.271, "structure_is_from": "the Materials Project"}, {"formula": "SrAg2", "space_group": "Imma", "share_of_atoms": 0.375, "formation_energy_eV_per_atom": -0.263, "structure_is_from": "the Materials Project"}], "energy_above_that_mixture_meV_per_atom": 150}, "structure": {"cell": {"a": 4.336, "b": 20.37, "c": 5.774}, "sites": [["Sr", "4c", 0, 0.0843, 0.25], ["Sr", "4c", 0, 0.2875, 0.25], ["Ag", "4c", 0, 0.4644, 0.25], ["P", "4c", 0, 0.6828, 0.25]], "relaxed_in": "r²SCAN+rVV10", "before_relaxation": {"source": "a calculated one from the Open Quantum Materials Database", "space_group": "Cmcm", "cell": {"a": 4.354, "b": 20.626, "c": 5.824}, "sites": [["Sr", "4c", 0, 0.0852, 0.25], ["Sr", "4c", 0, 0.287, 0.25], ["Ag", "4c", 0, 0.4625, 0.25], ["P", "4c", 0, 0.6832, 0.25]]}}, "notes_on_the_results": {"notes": ["The states at the Fermi level are averaged over about 0.1 eV. Its bands overlap so little that this average may be what gives it most of them, so they and the Sommerfeld coefficient are only rough.", "Through its 2 P, Sr1 shares an edge with 1 Sr, and corners with 8 Sr (Sr–P–Sr 94 to 178°). Through its 4 P, Sr2 shares edges with 5 Sr, and corners with 10 Sr (Sr–P–Sr 91 to 178°). That count leaves out Ag.", "No moments survive from a start with parallel spins.", "It has no gap, as the valence and conduction bands overlap, by at least 0.20 eV.", "Its bands, in r²SCAN+rVV10, touch or overlap only slightly, and that functional can close a real gap."], "on_the_method": {"known_error": "On compounds with a large volume per atom in our tests, it missed measured formation enthalpies by 0.06 eV per atom and volumes by 1.7% on average. Its competing phases and elements may have used any of our builds. Put on one zero, their energies agreed within 0.13 meV per atom in nine of ten, but about one magnetic run in fifty ended in another state."}}, "run_times": {"relaxation_and_ground_state": ["The learned potential PET-MAD, first guess at the structure, which DFT may not use (8 atoms): 14 s on 4 vCPUs (Intel Xeon).", "r²SCAN+rVV10 single point, 6 runs (8 atoms): from 9 s (48 k-points, light settings) to 37 s (336 k-points) on 4 vCPUs (Intel Xeon), summing to 1.8 min.", "r²SCAN+rVV10 relaxation, 2 runs (8 atoms): 9 s (336 k-points, 4 steps) and 11 s (80 k-points, 5 steps) on 16 vCPUs (Intel Xeon).", "r²SCAN+rVV10 single point with band energies, 3 runs (8 atoms, 216 k-points): from 9 s (bands at 37 k-points) to 16 s (bands at 531 k-points) on 16 vCPUs (Intel Xeon), summing to 37 s.", "r²SCAN+rVV10 single point with band energies (8 atoms, 216 k-points, bands at 15 k-points): 22 s on 4 vCPUs (Intel Xeon).", "Together these used 25 vCPU-minutes."]}}